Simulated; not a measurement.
{"formula": "Ba3Pd4P4", "space_group": "C2/m", "property": "Bader charges", "method": {"name": "r²SCAN, with Bader's analysis of the density", "program": "our DFT code", "known_error": "In our tests on over 100 crystals, our DFT code's and VASP's mean charges of an element differed by 0.01 e in the median, and by about 0.3 e at most, in perchlorates, where our DFT code's match a calculation with all the electrons."}, "notes": ["Sites are numbered by element in the order of the structure's list, and are given only where an element's atoms differ by 0.05 e or more.", "A Bader charge is not an oxidation state: in a salt it's usually smaller, and in an alloy it also counts how the atoms share the space.", "Our own script averages the atoms' charges, and gives any maximum of the density on a bond between two like atoms of a non-metal or metalloid to those atoms.", "Electrons between the atoms, as in an electride, count as an atom's unless the density has a maximum there."], "structure": {"cell": {"a": 24.574, "b": 4.315, "c": 4.597, "beta": 100.5}, "sites": [["Ba", "2a", 0, 0, 0], ["Ba", "4i", 0.3529, 0, 0.8571], ["Pd", "4i", 0.0993, 0, 0.5994], ["Pd", "4i", 0.2505, 0, 0.2851], ["P", "4i", 0.2005, 0, 0.7107], ["P", "4i", 0.4523, 0, 0.4539]], "relaxed_in": "r²SCAN", "starting_structure": "a calculated one from the Alexandria database"}, "values": {"mean_charges_e": {"Ba": 1.29, "Pd": -0.32, "P": -0.65}, "charges_of_unlike_sites_e": {"Pd1": -0.45, "Pd2": -0.19, "P1": -0.51, "P2": -0.79}, "mean_basin_volumes_Å3": {"Ba": 24.5, "Pd": 20.4, "P": 21.1}}, "ground_state": {"method": "r²SCAN", "program": "our DFT code", "energy_above_hull_meV_per_atom": 52, "magnetic_order": "none"}, "notes_on_the_results": {"notes": ["The remaining notes are on the crystal's structure and ground state.", "Another structure of this formula, one from OQMD in space group Pmmm, lies 24 meV per atom below the crystal."]}, "run_times": {"this_property": ["Our DFT code, r²SCAN single point with Bader charges (11 atoms, 392 k-points): 27 s on 16 vCPUs (Intel Xeon)."]}}